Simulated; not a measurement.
{"formula": "Cs2Sn2Te2Se", "space_group": "C2/m", "property": "refractive index and optical absorption", "method": {"name": "r²SCAN+rVV10 by independent particles, moved to HSE06's gap, without excitons, local fields, phonons or spin–orbit coupling", "program": "dft", "known_error": "In our tests on 54 crystals with direct gaps over 1.2 eV, it missed the refractive index measured below the gap by 3% on average, while Abbe numbers were about a quarter too high, and absorption near the edge was often only half the measured."}, "notes": ["If p, d or f levels of Te form a band edge, spin–orbit coupling mixes them, which can brighten a weak or forbidden transition, though not one that parity forbids, and can shrink the spread between polarisations."], "caution": "Some of these results are doubtful; see the notes after them.", "values": {"refractive_index_at_long_wavelengths": 3.05, "electronic_permittivity": 9.33, "refractive_index_at_589_nm": 3.26, "refractive_index_at_589_nm_by_polarisation": {"at 16° from a": 2.02, "at 49° from c": 3.6, "along b": 4.14}, "birefringence_at_long_wavelengths": 0.41, "birefringence_at_589_nm": 2.128, "abbe_number": null, "onset_of_direct_absorption_at_1_per_μm_eV": 0.89, "onset_above_band_gap_eV": 0.35, "onset_of_direct_absorption_at_10_per_μm_eV": 1.8, "direct_absorption_at_589_nm_per_μm": 31, "efficiency_of_an_ideal_solar_cell_0.5_μm_thick_by_direct_absorption_percent": 12.8}, "structure": {"cell": {"a": 14.424, "b": 4.296, "c": 10.539, "beta": 122.56}, "sites": [["Cs", "4i", 0.4608, 0, 0.6966], ["Sn", "4i", 0.2161, 0, 0.1025], ["Te", "4i", 0.1914, 0, 0.6724], ["Se", "2a", 0, 0, 0]], "relaxed_in": "r²SCAN+rVV10", "starting_structure": "a calculated one from the Alexandria database"}, "ground_state": {"method": "r²SCAN+rVV10", "program": "dft", "energy_above_hull_meV_per_atom": 39, "magnetic_order": "none"}, "notes_on_the_results": {"notes": ["Every transition is moved up by 0.16 eV, which makes the least direct gap 0.83 eV, as in HSE06. The band gap in HSE06 is 0.54 eV, and without phonons nothing is absorbed between the two.", "The transition across r²SCAN+rVV10's least direct gap, at Γ, is weak: its Kane energy 2|p|²/m is 0.60 eV, as a mean over polarisations. The first transition at that point whose mean Kane energy is 1 eV or more lies 1.07 eV higher.", "Some polarisation reaches 1 per μm at 0.84 eV, and at 1.81 eV all of them do, a spread of 0.98 eV. The first polarisation lies at 22° from a and the last nearly perpendicular to the ab plane, 73° apart.", "Up to 8 eV, the mean ε₂, smoothed by 0.1 eV, has peaks of 9.4 at 2.0 eV, 9.8 at 3.6 eV and 10 at 4.7 eV.", "Light of 589 nm lies above the direct gap, so the index there is the real part of a complex one, which we haven't tested and which can change fast with the wavelength. The mean index doesn't rise from 656 nm to 486, where it is 4.05 and 2.72, so it has no Abbe number.", "Sunlight (AM1.5G) offers 65.1 mA/cm² above the band gap of 0.54 eV, of which a film 500 nm thick on a mirror, with no reflection at its front, absorbs 50.5 by direct transitions. With only the radiative loss of a perfect absorber with that gap, a film's efficiency would be 12.8%.", "Spin–orbit coupling, which is left out, narrows the least direct gap by 0.06 eV, and may move the onsets by as much.", "The onsets share the error of HSE06's gap. In our tests on 27 semiconductors to which it gave under 1 eV, HSE06 missed the measured gap by 0.2 eV on average.", "The remaining notes are on the crystal's structure and ground state.", "In r²SCAN+rVV10, a gap as narrow as this crystal's is often half the real one, or less."]}, "run_times": {"this_property": ["HSE06 single point with band energies (7 atoms, 81 k-points, bands at 6 k-points): 20 s on 16 vCPUs (AMD EPYC).", "r²SCAN+rVV10 single point with independent-particle optics (7 atoms, 120 k-points, 60-point k-mesh for the optics, 94 bands, k·p interpolation between the k-points): 49 s on 4 vCPUs (Intel Xeon).", "r²SCAN+rVV10 single point with independent-particle optics (7 atoms, 120 k-points, 1 k-point for the optics, 13 empty bands): 33 s on 4 vCPUs (Intel Xeon).", "Together these used 11 vCPU-minutes."]}}